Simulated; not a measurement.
{"formula": "NaMg2AlS4", "space_group": "I-42m", "property": "band gap", "method": {"name": "HSE06, without phonons or spin–orbit coupling, but for the values that name the coupling", "program": "dft", "known_error": "In our tests on crystals other than halides to which it gave 4 to 6 eV, HSE06 missed 14 measured band gaps by 0.4 eV on average, nearly always too narrow, and 28 edges of absorption by as much, either way."}, "notes": ["HSE06's band edges were sought on its k-mesh, at points where the ground state's bands lie at or near their edges, and where its own levels pointed to a narrower gap. So a place that symmetry doesn't fix is usually taken from those bands, and is only rough.", "Coordinates of k are in the reciprocal axes of the conventional cell."], "structure": {"cell": {"a": 5.98, "c": 10.151}, "sites": [["Na", "2a", 0, 0, 0], ["Mg", "4d", 0, 0.5, 0.25], ["Al", "2b", 0, 0, 0.5], ["S", "8i", 0.2182, 0.2182, 0.3725]], "relaxed_in": "r²SCAN", "starting_structure": "a calculated one from the Alexandria database"}, "values": {"band_gap_eV": 4.47, "gap_type": "indirect", "valence_top_at": "near k = (0.59, 0, 0)", "conduction_bottom_at": "Γ", "least_direct_gap_eV": 4.53, "least_direct_gap_at": "Γ", "band_gap_with_spin_orbit_eV": 4.47}, "ground_state": {"method": "r²SCAN", "program": "dft", "energy_above_hull_meV_per_atom": 30, "band_gap_eV": 4.03, "magnetic_order": "none"}, "notes_on_the_results": {"notes": ["Spin–orbit coupling doesn't change the gap in r²SCAN on this structure, and so is taken not to change HSE06's."]}, "run_times": {"this_property": ["HSE06 single point with band energies (8 atoms, 32 k-points, bands at 3 k-points): 20 s on 16 vCPUs (Intel Xeon).", "r²SCAN+SOC single point with band energies (8 atoms, 75 k-points, with a search for the band edges over many further k-points): 27 s on 16 vCPUs (Intel Xeon).", "Together these used 13 vCPU-minutes.", "Of these, the runs added for a study of the band edges with spin–orbit coupling (methods run: r²SCAN+SOC) used 7.2 vCPU-minutes.", "A calculation may also rest on runs that weren't added for it."]}}